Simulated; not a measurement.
{"formula": "NiRuGe2", "space_group": "Pmc2_1", "property": "relaxed structure and formation energy", "method": {"name": "r²SCAN", "program": "dft", "known_error": "On alloys and other crystals with few anions or none in our tests, it missed measured formation enthalpies by 0.05 eV per atom and volumes by 1.5% on average. Its competing phases and elements may have used any of our builds. Put on one zero, their energies agreed within 0.13 meV per atom in nine of ten, but about one magnetic run in fifty ended in another state."}, "notes": ["A learned potential took the relaxation's first steps, and DFT finished it. No distortion of lower symmetry was looked for, except any that an order of spins or orbitals brings, so the crystal may be unstable against one.", "The hull is built from a list of measured and predicted phases of these elements, in the same method. Most of those were relaxed by a learned potential and then loosely by DFT, which in a few left the potential's cell as it was.", "In our tests the cohesive energies of 22 transition metals missed by 0.4 eV per atom on average, and a compound carries its elements' errors in proportion.", "The states at the Fermi level are averaged over about 0.1 eV.", "A label such as Ge1 counts that element's sites, in the structure's order.", "The formation energy is relative to ferromagnetic fcc Ni, hcp Ru and diamond Ge.", "Our list of phases has no other structure of this formula, so none was compared."], "values": {"formation_energy_eV_per_atom": -0.27, "energy_above_hull_meV_per_atom": 31, "cohesive_energy_eV_per_atom": 4.95, "band_gap_eV": 0.0, "states_at_fermi_level_per_eV_per_atom": 0.14, "unenhanced_sommerfeld_coefficient_mJ_per_K2_per_mol_of_atoms": 0.33, "density_g_per_cm3": 9.05, "volume_Å3_per_atom": 14.0, "magnetic_order": "none", "dimensions_of_bonding": 3, "is_polar": true, "nearest_neighbours_Å": {"Ni–Ge": 2.36, "Ru–Ge": 2.43}, "neighbours": {"Ni": "6 Ge (1 at 2.36, 2 at 2.39 and 3 at 2.48 Å) and 2 Ru at 2.87 Å", "Ru": "6 Ge at 2.43 to 2.60 Å, 2 Ni at 2.87 Å and 4 Ru (2 at 2.95 and 2 at 3.16 Å)", "Ge1": "2 Ni at 2.36 and 2.48 Å, 4 Ru (2 at 2.49 and 2 at 2.50 Å) and 2 Ge at 2.82 Å", "Ge2": "4 Ni (2 at 2.39 and 2 at 2.48 Å), 2 Ru at 2.43 and 2.60 Å and 2 Ge at 2.82 Å"}, "shortest_distances_of_other_pairs_Å": {"Ni–Ni": 2.94}, "lowest_mixture_of_other_formulas": [{"formula": "Ru2Ge3", "space_group": "Pbcn", "share_of_atoms": 0.625, "formation_energy_eV_per_atom": -0.326, "structure_is_from": "the Materials Project"}, {"formula": "Ni5Ge3", "space_group": "C2/c", "share_of_atoms": 0.25, "formation_energy_eV_per_atom": -0.27, "structure_is_from": "the Materials Project"}, {"formula": "Ni3Ge", "space_group": "Pm-3m", "share_of_atoms": 0.125, "formation_energy_eV_per_atom": -0.244, "structure_is_from": "the Materials Project"}], "energy_above_that_mixture_meV_per_atom": 31}, "structure": {"cell": {"a": 3.161, "b": 6.19, "c": 5.722}, "sites": [["Ni", "2a", 0, 0.0537, 0], ["Ru", "2b", 0.5, 0.4412, 0.006], ["Ge", "2a", 0, 0.3059, 0.3101], ["Ge", "2b", 0.5, 0.1758, 0.6923]], "relaxed_in": "r²SCAN", "before_relaxation": {"source": "a calculated one from the Open Quantum Materials Database", "space_group": "Pmc2_1", "cell": {"a": 3.193, "b": 6.24, "c": 5.777}, "sites": [["Ni", "2a", 0, 0.0553, 0], ["Ru", "2b", 0.5, 0.4413, 0.0078], ["Ge", "2a", 0, 0.3058, 0.3119], ["Ge", "2b", 0.5, 0.1756, 0.6946]]}}, "notes_on_the_results": {"notes": ["No lower state came from starting with parallel spins.", "It has no gap, as the valence and conduction bands overlap, by at least 0.29 eV."]}, "run_times": {"relaxation_and_ground_state": ["The learned potential PET-OMat, first guess at the structure, which DFT may not use (8 atoms): 8 s on 4 vCPUs (Intel Xeon).", "r²SCAN single point, 5 runs (8 atoms): from 9 s (72 k-points, spin-polarised) to 36 s (792 k-points) on 4 vCPUs (AMD EPYC), summing to 94 s.", "r²SCAN relaxation (8 atoms, 350 k-points, 7 steps): 10 s on 16 vCPUs (AMD EPYC).", "r²SCAN single point with band energies, 2 runs (8 atoms, 400 k-points): 14 s (bands at 345 k-points) and 32 s (bands at 1,042 k-points) on 16 vCPUs (AMD EPYC).", "r²SCAN single point with band energies, 2 runs (8 atoms, 400 k-points): 13 s (bands at 20 k-points) and 14 s (bands at 7 k-points) on 4 vCPUs (AMD EPYC).", "Together these used 24 vCPU-minutes."]}}